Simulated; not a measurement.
{"formula": "VN", "space_group": "Fm-3m", "property": "sound speeds, the Debye temperature, and rough estimates of the thermal conductivity", "method": {"name": "Christoffel's equation for sound, starting from the crystal as relaxed in revPBE", "program": "dft", "run_in": "revPBE", "by_quantity": ["Debye temperature, longitudinal speed of sound, transverse speed of sound: revPBE, from the elastic constants"], "in_general": "The elastic constants, from strained cells in the ground state's own method, give the speeds and the Debye temperature. Cahill's model gives the conductivity of a glass, and Slack's formula a rough one for the crystal, with no scattering calculated and the anharmonicity guessed from Poisson's ratio. In our test on 51 measured crystals, with r²SCAN's elastic constants, Slack's was typically off by a factor of 2.6, either way. The ground state's own program gives the stresses. Our own scripts fit the elastic constants to them, and apply the published formulas."}, "structure": {"cell": {"a": 4.143}, "sites": [["V", "4a", 0, 0, 0], ["N", "4b", 0.5, 0.5, 0.5]], "relaxed_in": "revPBE", "starting_structure": "a measured one from the Crystallography Open Database"}, "values": {"longitudinal_sound_speed_of_a_polycrystal_in_km/s": 8.77, "shear_sound_speed_of_a_polycrystal_in_km/s": 4.91, "Debye_mean_of_the_sound_speeds_in_km/s": 5.45, "highest_sound_speed_in_any_direction_in_km/s": 9.31, "lowest_sound_speed_in_any_direction_in_km/s": 4.5, "acoustic_impedance_of_a_polycrystal_in_MRayl": 53.2, "Debye_temperature_from_the_elastic_constants_in_K": 783, "least_lattice_thermal_conductivity_at_300_K_by_Cahill's_model_in_W/(m_K)": 1.65, "lattice_thermal_conductivity_at_300_K_by_Slack's_formula_in_W/(m_K)": null}, "notes_on_the_results": {"notes": ["Sound, from the elastic constants by the DFT code's revPBE: in a polycrystal 8.77 km/s lengthwise and 4.91 in shear, from a bulk modulus of 272 GPa, a shear modulus of 146 GPa and a density of 6.07 g/cm³. Its acoustic impedance is 53.2 MRayl.", "The three waves' speeds in km/s are 9.31, 4.50 and 4.50 along a. Over all directions they range from 4.50 to 9.31.", "Debye temperature: 783 K, from a mean speed of 5.45 km/s, which is over the single crystal's directions and weights the slowest waves most.", "Cahill's model gives 1.65 W/(m K) at 300 K for the conductivity that its lattice would have as a glass, which is roughly the least that it could have.", "In revPBE it is a metal, whose electrons carry and scatter heat, so Slack's estimate is left out."]}, "run_times": {"this_calculation": ["revPBE relaxation in a fixed cell for the elastic constants, 6 runs (4 atoms, 11,250 k-points, spin-polarised, 1 step): 7 to 69 s each on 16 vCPUs (Intel Xeon), summing to 3.3 min."]}}